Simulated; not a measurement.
{"property": "segregation of a dopant, solute or vacancy to a planar fault", "host": "Al", "host_structure": "fcc", "fault": "coherent twin boundary on (1 1 1)", "guest": "Ru on a site of Al", "series": ["Guests on sites of Al at the coherent twin boundary on (1 1 1) in fcc Al"], "definition": "A segregation energy is that of the cell with the guest at a site, less that with it at the reference, 9.2 Å from the fault's middle. A negative one means that the fault binds the guest.", "method": "r²SCAN in VASP 6.6.1, with plane waves and PAW, in a fixed periodic cell of 192 sites, in which the faults lie 18 Å apart and the guest 9.8 Å from its images. The learned potential PET-MAD, which knows no charge, relaxed 15 starts, with the guest or its neighbours pushed off each site. r²SCAN relaxed every atom, from each ideal site, with no shake to break a start's symmetry. It took the PAW files Al and Ru_pv, and our own optimiser moved the atoms. Any Bader charges are critic2's, on VASP's grid, and any moments are within the PAW spheres. The plane waves had a cutoff of 350 eV, with Gaussian smearing of 0.2 eV, and energies are taken to zero width. It was relaxed on 4×4×1 k-points, and its energy is on 10×10×2. Each final structure was run with and without spin, on the coarser mesh, and the lower state kept. PBEsol and RPBE repeated the main sites as single points on r²SCAN's structures, at 350 and 350 eV. The structures were scaled by 1.007 for PBEsol and 1.018 for RPBE, which brings the pure host to that functional's own volume. There is no spin–orbit coupling, and no vibration or temperature. Neighbours are listed out to 3.44 Å, or to 1.22 times the nearest one's distance if that is more. The clean fault's and the perfect crystal's values are from smaller cells, with their own meshes and cutoffs.", "known_errors": "No segregation energy has been checked directly. The changes that they imply in an intrinsic fault's energy missed their check against four measured alloys of Cu and Ag, with 5 to 10% of solute: all fell, as measured, but the median error was 75% (8 mJ/m²), and the three of Cu fell too far. Wider or longer cells, or denser k-meshes, moved the energies of ten substitutional solutes in nonmagnetic elemental metals by 0.005 eV (5%) on average, and at most by 0.02. Larger cells weren't tried in compounds. A search with three times the starts and no symmetry changed one of 13 cases drawn at random, none of them an interstitial, by over 0.01 eV. That was Ni in TiN, by 0.06, which can leave its site in several directions. A metal's expansion is an estimate, corrected by the finer mesh's stress and a guessed stiffness, and can differ by 0.05 Å from its relaxed structure's. Any checks and tests that are quoted were made in another program, our DFT code, on like cells. On six nonmagnetic solutes in metals, the two programs' segregation energies differed on average by 0.005 eV (6%) in r²SCAN, and 0.006 (9%) in PBEsol and RPBE.", "doubts": ["Some of these results are doubtful; see the notes after them."], "segregation_energy_on_the_site_nearest_the_fault's_middle_eV": {"r2SCAN": 0.011, "PBEsol": 0.021, "RPBE": 0.022}, "agreement": "The methods agree on the sign. They span 0.011, or 61% of their mean size.", "lowest_site_near_the_fault": {"height_ang": -4.62, "segregation_energy_eV": {"r2SCAN": -0.013, "PBEsol": -0.014, "RPBE": -0.013}}, "sites": [{"height_ang": 0.0, "segregation_energy_eV": {"r2SCAN": 0.011, "PBEsol": 0.021, "RPBE": 0.022}, "r2SCAN": {"without_the_guest": {"stacking": "hexagonal", "neighbours_ang": "6 Al at 2.821, 6 Al at 2.838"}, "neighbours_ang": "6 Al at 2.742, 6 Al at 2.751", "move_off_the_site_ang": 0.0, "bader_charge_e": -3.4, "segregation_on_the_coarser_mesh_eV": -0.022}}, {"height_ang": -2.32, "segregation_energy_eV": {"r2SCAN": 0.199, "PBEsol": 0.203, "RPBE": 0.2}, "r2SCAN": {"without_the_guest": {"stacking": "cubic", "neighbours_ang": "9 Al at 2.820, 3 Al at 2.838"}, "neighbours_ang": "3 Al at 2.729, 6 Al at 2.745, 3 Al at 2.770", "move_off_the_site_ang": 0.01, "bader_charge_e": -3.3, "segregation_on_the_coarser_mesh_eV": 0.153}}, {"height_ang": -4.62, "segregation_energy_eV": {"r2SCAN": -0.013, "PBEsol": -0.014, "RPBE": -0.013}, "r2SCAN": {"without_the_guest": {"stacking": "cubic", "neighbours_ang": "9 Al at 2.820, 3 Al at 2.824"}, "neighbours_ang": "3 Al at 2.726, 9 Al at 2.747", "move_off_the_site_ang": 0.02, "bader_charge_e": -3.5, "segregation_on_the_coarser_mesh_eV": -0.053}}, {"height_ang": -6.93, "segregation_energy_eV": {"r2SCAN": 0.029}, "r2SCAN": {"without_the_guest": {"stacking": "cubic", "neighbours_ang": "12 Al at 2.822"}, "neighbours_ang": "6 Al at 2.740, 6 Al at 2.747", "move_off_the_site_ang": 0.0, "bader_charge_e": -3.4, "segregation_on_the_coarser_mesh_eV": 0.024}}, {"height_ang": -9.24, "role": "the reference", "stands_at_eV": 0.0, "r2SCAN": {"without_the_guest": {"stacking": "cubic", "neighbours_ang": "12 Al at 2.821"}, "neighbours_ang": "6 Al at 2.740, 6 Al at 2.749", "move_off_the_site_ang": 0.0, "bader_charge_e": -3.4}}], "change_in_the_fault's_energy_for_each_percent_of_those_sites_mJ_per_m2": {"about": "It's an estimate for dilute guests spread at random, with no segregation. One part sums the energies on the 5 atomic planes of Al nearest the fault, and is uncertain by about 3.4, from the reference alone. The other is from the clean fault's energies in our DFT code under biaxial strains of ±2%, as each per cent changes the lattice by −0.15%, taken as alike along all axes.", "r2SCAN": 8.8, "its_parts": {"from_the_sites": 8.9, "from_the_lattice": -0.1}}, "relaxation_volume_at_the_reference_from_the_cell's_pressure_r2SCAN_ang3": -7.2, "clean_fault_r2SCAN": {"energy_mJ_per_m2": 64.7, "expansion_along_the_normal_ang": 0.02, "volume_for_each_site_ang3": 15.91}, "perfect_crystal_r2SCAN": {"space_group": "Fm-3m (225)", "unstrained_cell_to_which_the_indices_refer": {"a_ang": 3.989, "b_ang": 3.989, "c_ang": 3.989, "alpha": 90.0, "beta": 90.0, "gamma": 90.0}, "bulk_modulus_at_fixed_shape_and_sites_GPa": 93}, "structures_r2SCAN": {"about": "The atoms are those nearest the guest, in Å from it, with z along the fault's normal.", "cell_ang": [[8.462, -4.885, 0.0], [0.0, 9.771, 0.0], [0.0, 0.0, 36.941]], "at_a_height_of_0.0_ang": ["Ru 0.000 0.000 0.000", "Al -1.375 0.794 -2.236", "Al -1.375 0.794 2.236", "Al 0.000 -1.588 -2.236", "Al 0.000 -1.588 2.236", "Al 1.375 0.794 -2.236", "Al 1.375 0.794 2.236", "Al 1.354 2.395 0.000", "Al 2.751 -0.025 0.000", "Al -1.397 -2.370 0.000", "Al 1.397 -2.370 0.000", "Al -2.751 -0.025 0.000", "Al -1.354 2.395 0.000", "Al -2.862 -1.652 -2.317", "Al -2.862 -1.652 2.317", "Al 2.862 -1.652 -2.317", "Al 2.862 -1.652 2.317", "Al 0.000 3.304 -2.317", "Al 0.000 3.304 2.317", "Al -1.406 -0.812 -4.563", "Al -1.406 -0.812 4.563", "Al 0.000 1.624 -4.563", "Al 0.000 1.624 4.563", "Al 1.406 -0.812 -4.563", "Al 1.406 -0.812 4.563", "Al 4.195 0.794 -2.290", "Al 4.195 0.794 2.290", "Al -2.785 3.236 -2.290", "Al -2.785 3.236 2.290", "Al -1.410 -4.030 -2.290"], "at_the_reference": ["Ru 0.000 0.000 0.000", "Al 1.374 0.793 -2.233", "Al -1.374 -0.793 2.233", "Al 1.374 -0.793 2.233", "Al 0.000 -1.587 -2.233", "Al 0.000 1.587 2.233", "Al -1.374 0.793 -2.233", "Al 1.374 2.380 0.000", "Al 2.749 0.000 0.000", "Al -1.374 -2.380 0.000", "Al 1.374 -2.380 0.000", "Al -2.749 0.000 0.000", "Al -1.374 2.380 0.000", "Al 2.858 1.650 2.299", "Al -2.858 -1.650 -2.299", "Al 0.000 -3.301 2.299", "Al 2.858 -1.650 -2.299", "Al -2.858 1.650 2.299", "Al 0.000 3.301 -2.299", "Al 1.409 0.814 4.554", "Al -1.409 -0.814 -4.554", "Al 0.000 -1.627 4.554", "Al 1.409 -0.814 -4.554", "Al -1.409 0.814 4.554", "Al 0.000 1.627 -4.554", "Al -4.196 -0.796 2.279", "Al 2.788 3.236 -2.279", "Al -2.788 -3.236 2.279", "Al 4.196 0.796 -2.279", "Al -1.409 -4.032 -2.279"]}, "notes_on_the_results": {"doubts": ["The two farthest sites differ by 0.029 eV, or 15% of the largest energy near the fault, so the reference is that uncertain."]}, "run_times": ["r²SCAN relaxation of the perfect crystal, in VASP (1 atoms): 258 s on 16 vCPUs (AMD EPYC).", "r²SCAN relaxation of a fault, with single points of it and of the perfect crystal, in VASP (16 atoms): 1,008 s on 32 vCPUs (AMD EPYC).", "a search of a guest's sites and forms on the learned potential PET-MAD (192 atoms): 62 s on 16 vCPUs (AMD EPYC).", "r²SCAN runs of the wide cell without a guest, in VASP, 2 runs (192 atoms): 4,331 to 6,340 s each on 32 vCPUs (AMD EPYC).", "r²SCAN relaxation and single point of a guest at one site, in VASP, 5 runs (192 atoms): 6,200 to 14,356 s each on 32 vCPUs (AMD EPYC, Intel Xeon).", "PBEsol search for the perfect crystal's volume, in VASP (1 atoms): 50 s on 16 vCPUs (AMD EPYC).", "PBEsol single points on r²SCAN's structures, in VASP, 4 runs (192 atoms): 2,322 to 4,660 s each on 32 vCPUs (AMD EPYC, Intel Xeon).", "RPBE search for the perfect crystal's volume, in VASP (1 atoms): 55 s on 16 vCPUs (AMD EPYC).", "RPBE single points on r²SCAN's structures, in VASP, 4 runs (192 atoms): 2,237 to 3,210 s each on 32 vCPUs (AMD EPYC, Intel Xeon)."]}